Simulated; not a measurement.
{"formula": "CaPu(PO4)2", "space_group": "C2/m", "property": "refractive index and optical absorption", "method": {"name": "r²SCAN by independent particles, moved to HSE06's gap, without excitons, local fields, phonons or spin–orbit coupling", "program": "dft", "known_error": "We have no test on magnets, and in our tests on 54 other crystals with direct gaps over 1.2 eV, it missed the refractive index measured below the gap by 3% on average."}, "notes": ["Spin–orbit coupling, which is left out, splits a partly filled f shell, and may change the gap and this spectrum markedly.", "The onsets share the error of HSE06's gap. We have no test on such magnets, and in our tests on four magnetic dioxides of actinides HSE06 missed the measured gap by 0.3 eV on average.", "The remaining notes are on the crystal's structure and ground state.", "A partly filled 5f shell has several states in r²SCAN, and a calculation can end in one that is up to 0.1 eV per atom above the lowest, with another gap and another ranking of the magnetic orders.", "r²SCAN puts the filled 5f levels of plutonium too high and the empty ones too low, so the real gap may be much wider than r²SCAN's, as it was by 1.5 to 2 eV in our tests of three dioxides.", "r²SCAN can choose the wrong magnetic order, or give one to a crystal that really has none."], "caution": "Some of these results are doubtful; see the notes after them.", "structure": {"cell": {"a": 7.931, "b": 5.336, "c": 7.631, "beta": 89.8}, "sites": [["Ca", "2a", 0, 0, 0], ["Pu", "2c", 0, 0, 0.5], ["P", "4i", 0.3755, 0, 0.7486], ["O", "4i", 0.27, 0, 0.5771], ["O", "4i", 0.2801, 0, 0.9178], ["O", "8j", 0.0132, 0.26, 0.2634]], "relaxed_in": "r²SCAN", "starting_structure": "a calculated one from the Open Quantum Materials Database"}, "values": {"refractive_index_at_long_wavelengths": 1.77, "electronic_permittivity": 3.13, "refractive_index_at_589_nm": 1.81, "refractive_index_at_589_nm_by_polarisation": {"along b": 1.78, "at 21° from a": 1.79, "at 21° from c": 1.84}, "birefringence_at_long_wavelengths": 0.058, "birefringence_at_589_nm": 0.058, "abbe_number": 25, "onset_of_direct_absorption_at_1_per_μm_eV": 3.17, "onset_above_band_gap_eV": 0.42, "onset_of_direct_absorption_at_10_per_μm_eV": 4.45, "direct_absorption_at_589_nm_per_μm": 0, "efficiency_of_an_ideal_solar_cell_0.5_μm_thick_by_direct_absorption_percent": 2.7}, "ground_state": {"method": "r²SCAN", "program": "dft", "energy_above_hull_meV_per_atom": 67, "magnetic_order": "ferromagnetic", "kind_of_order_is_decided_in_this_method": false}, "notes_on_the_results": {"notes": ["Every transition is moved up by 1.52 eV, which makes the least direct gap 2.83 eV, as in HSE06. The band gap in HSE06 is 2.74 eV, and without phonons nothing is absorbed between the two.", "The transition across r²SCAN's least direct gap, at Γ, is forbidden or nearly so: its Kane energy 2|p|²/m is under 0.01 eV. No transition at that point up to 3.0 eV higher has a mean Kane energy of 1 eV.", "Direct absorption that is under 1 per μm, but can still matter in a thick piece, begins at the least direct gap of 2.83 eV.", "Some polarisation reaches 1 per μm at 2.88 eV, but from 3.25 to 3.50 eV none does, and only at 3.55 eV do they all. The first polarisation lies at 7° from a and the last at 29° from c, 68° apart. In between, the strongest absorption falls back to 0.27 per μm, at 3.38 eV.", "Up to 10 eV, the mean ε₂, smoothed by 0.1 eV, has peaks of 1.3 at 4.6 eV, 1.4 at 5.7 eV and 1.6 at 8.1 eV.", "Sunlight (AM1.5G) offers 3.6 mA/cm² above the band gap of 2.74 eV, of which a film 500 nm thick on a mirror, with no reflection at its front, absorbs 1.2 by direct transitions. With only the radiative loss of a perfect absorber with that gap, a film's efficiency would be 2.7%. That is as uncertain as the absorption near the edge.", "The shift exceeds the gap that it corrects, so the strength of the absorption near the edge is uncertain. Where that absorption is strong, the index is uncertain too, even at long wavelengths. In a magnet one shift for all transitions is crude, and those within an ion's own shell, which colour many such crystals, are missing. With Pu, spin–orbit coupling could lower the edge by anything from almost nothing to about 1.2 eV, and no value from this spectrum is corrected for that. If p, d or f levels of Pu form a band edge, spin–orbit coupling mixes them, which can brighten a weak or forbidden transition, though not one that parity forbids, and can shrink the spread between polarisations. r²SCAN misplaces the f levels of Pu, so the transitions from or to them are unreliable.", "A weaker band lies below the main absorption, and the onset at 1 per μm may be either's.", "The remaining notes are on the crystal's structure and ground state.", "The crystal lies 67 meV per atom above another structure of this formula, one from Alexandria in space group I-4m2.", "The ground state's moments on plutonium are the spins alone, without the orbital moments that spin–orbit coupling brings. The real moments on plutonium, and their order, may be quite different, or they may vanish.", "The magnetic order is undecided, since the states that were compared may fill their orbitals differently."]}, "run_times": {"this_property": ["HSE06 single point with band energies (12 atoms, 48 k-points, bands at 4 k-points, spin-polarised): 2.1 min on 16 vCPUs (AMD EPYC).", "PBEsol+U single point, 2 runs (12 atoms, 18 k-points, spin-polarised): 10 to 17 s each on 4 vCPUs (Intel Xeon).", "PBEsol+U search for the lowest filling of the orbitals (12 atoms, 18 k-points, spin-polarised, light settings): 41 s on 4 vCPUs (Intel Xeon).", "HSE06 single point with band energies, with its SCF unconverged, 2 runs (12 atoms, 48 k-points, bands at 4 k-points, spin-polarised): 34 to 69 s each on 16 vCPUs (AMD EPYC).", "r²SCAN single point with independent-particle optics, 2 runs (12 atoms, 48 k-points, spin-polarised): 61 s (1 k-point for the optics, 33 empty bands) and 3.8 min (53 empty bands, k·p interpolation between the k-points) on 4 vCPUs (Intel Xeon).", "Together these used 84 vCPU-minutes."]}}